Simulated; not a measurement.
{"formula": "PrH2", "space_group": "Fm-3m", "property": "relaxed structure and ground state", "method": {"name": "rVV10", "program": "VASP 6.6.1", "in_general": "The crystal is relaxed with density functional theory in VASP, a plane-wave PAW code, using rVV10, a nonlocal van der Waals functional, with spin. DFT starts from a learned potential's guess (PET-MAD or PET-OMat) where that lies near the starting structure, and from the starting structure too where the guess goes far. A few collinear magnetic orders are tried wherever a moment survives, and the relaxation keeps the starting symmetry unless such an order lowers it. All this is at 0 K, for perfectly ordered crystals, without zero-point energy, spin–orbit coupling or a Hubbard U. VASP gives the energies, forces and stresses, and our own optimiser moves the atoms and the cell, with the stress corrected for the finite cutoff.", "caveats": ["Holding 4f in the core can leave false steps in formation energy against La and Lu, which keep it in the valence. We haven't measured them in rVV10. A frozen 4f shell overstates the lanthanides' contraction. In our r²SCAN tests against measured cells, insulators' volumes were typically 2% too large with Pr or Nd and 1 to 2% too small with Dy to Tm, against 0.5% too large with Y, La or Lu.", "Our PAW files hold the 4f electrons of Pr in the core, as those of a trivalent ion, so its 4f moments and levels are left out unless a method treats that shell by name."]}, "notes": ["Pr is calculated as trivalent, with its 4f electrons held in the core, so their moment and levels are left out.", "Holding 4f in the core can leave false steps in formation energy against La and Lu, which keep it in the valence. We haven't measured them in rVV10. A frozen 4f shell overstates the lanthanides' contraction. In our r²SCAN tests against measured cells, insulators' volumes were typically 2% too large with Pr or Nd and 1 to 2% too small with Dy to Tm, against 0.5% too large with Y, La or Lu."], "structure": {"cell": {"a": 5.584}, "sites": [["Pr", "4a", 0, 0, 0], ["H", "8c", 0.25, 0.25, 0.25]], "relaxed_in": "rVV10", "starting_structure": "a measured one, of the deuterated compound, from the Crystallography Open Database", "before_relaxation": {"space_group": "Fm-3m", "cell": {"a": 5.491}, "sites": [["Pr", "4a", 0, 0, 0], ["H", "8c", 0.25, 0.25, 0.25]]}}, "values": {"volume_Å3_per_atom": 14.51, "density_g_per_cm3": 5.45, "formation_energy_eV_per_atom": -0.656, "band_gap_eV": 0.0, "magnetic_order_without_4f_moments": "none"}, "measured": ["Measured at an unlisted temperature: a = 5.491 Å (Arons and Cable, Solid State Communications 55, 835, 1985; COD 1537670). That crystal had deuterium in place of hydrogen. The relaxed volume is 5.2% larger."], "notes_on_the_results": {"notes": ["Relaxed PrH₂: space group Fm-3m, 3 atoms in the primitive cell, 14.51 Å³ per atom, 5.45 g/cm³", "Neighbours: Pr has 8 H at 2.42 Å and 12 Pr at 3.95 Å [PrH₈ cube]. H has 4 Pr at 2.42 Å.", "Formation energy: −0.656 eV per atom, from double hcp Pr (space group P6_3/mmc) and H₂ molecules.", "Magnetism: no moments. Weak ones appear on a coarse mesh of k-points, but not on the finest. Pr's 4f moment is left out, since its 4f electrons are held in the core.", "Band gap (rVV10): none, so it is a metal. The density of states at the Fermi level, averaged over about 0.1 eV, is 0.28 per eV per atom."]}, "run_times": {"this_calculation": ["VASP, rVV10 single point, 3 runs (3 atoms, light settings): from 7 s (5×5×5 k-mesh, spin-polarised) to 10 s (8×8×8 k-mesh, spin-polarised) on 16 vCPUs, summing to 26 s.", "The learned potential PET-OMat, finite-difference Hessian to precondition DFT's relaxation, 3 runs (3 atoms): 10 to 12 s each on 4 vCPUs (Intel Xeon), summing to 33 s.", "VASP, rVV10 relaxation, 3 runs (3 atoms, spin-polarised, 3 steps): from 25 s (432 k-points) to 47 s (14×14×14 k-mesh) on 16 vCPUs, summing to 1.8 min.", "VASP, rVV10 single point with band energies (3 atoms, 1,024 k-points, bands at 96 k-points): 21 s on 16 vCPUs (AMD EPYC).", "Together these used 44 vCPU-minutes."]}}